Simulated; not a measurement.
{"property": "core-level binding energies and their shifts (XPS)", "surface": "hydroxylated wurtzite ZnO(0001), with 5.6 bridging OH per nm²", "species": "TaCl5 (tantalum pentachloride), after a reaction on the surface. It is split into Cl4Ta (bonded to the surface's O and Zn) and Cl (bonded to the surface's Zn). Within the adsorbate 1 Ta–Cl bond opened. Within the slab 6 Zn–O and 1 O–H bonds opened and 1 O–H bond formed.", "structure_from": "r²SCAN+rVV10 in our DFT code relaxed it, after a search with a learned potential. That search was for the whole adsorbate and met this product on the way, so other products may lie lower, and the barrier to it wasn't calculated. In that functional it lies at -4.99 eV from the clean slab and the free adsorbate.", "series": ["Core levels of the products of the adsorption of compounds of Ta on hydroxylated wurtzite ZnO(0001), with 5.6 bridging OH per nm², changing the ligands", "Core levels of the products of the adsorption of the compounds MCl5 on hydroxylated wurtzite ZnO(0001), with 5.6 bridging OH per nm², changing the central atom M", "Core levels of the products of the adsorption of TaCl5 on hydroxylated (0001) faces of semiconductors, changing the compound", "Core levels of the products of the adsorption of TaCl5 on hydroxylated crystalline oxides, changing the oxide"], "slab": "The slab was cut from the bulk crystal, with 4 bilayers, of which the lowest 2 are held. It has one OH for every two top Zn, at places that were sought with the learned potential PET-MAD and ranked in r²SCAN+rVV10. Its back has H on half of the O, which fills its bands. Here its cell has 12 H, 54 O, 48 Zn, Ta and 5 Cl in all, on 1.08 nm², which makes 0.92 of the added species per nm². The slab is undoped, so the field of the crystal's spontaneous polarisation isn't screened by carriers.", "definition": "A binding energy is the energy that takes one electron out of that atom's core shell, with the other electrons relaxed and the nuclei held, as in the main line of an X-ray photoelectron spectrum (XPS). It counts from the clean face's vacuum level, with the substrate's own lines held where they are on the clean face, as spectra are aligned in practice. A measured spectrum counts from the sample's Fermi level, and so lies several eV lower, so it's the distances between the lines here, the substrate's included, that compare with one. A shift is this line less the other, so that a positive one is a higher binding energy. Its initial-state part is the change in the depth of the shell's Kohn–Sham level without a hole, and its final-state part is the rest, which is negative where the hole is better screened. Satellites, multiplets and vibrations are left out.", "method": "Plane-wave PAW DFT in VASP 6.6.1, in r²SCAN, HSE06 and PBEsol, all on that one structure, with a cutoff of 450 eV, real-space projectors, Gaussian smearing of 0.05 eV, the Γ point, and the Coulomb kernel cut off across the vacuum. The PAW files are H, O, Zn, Ta_pv and Cl_GW. Each energy is the difference of two self-consistent total energies, with and without the hole (ΔSCF). The hole is spherical and has no spin, and the rest of the core is frozen. The runs have no spin. The electron leaves the slab. Our own classical correction turns the thin slab, with a hole in every cell, into a thick solid with one hole. It treats the hole as a charge in a layered dielectric (after Komsa and Pasquarello, Phys. Rev. Lett. 110, 095505, 2013), whose permittivity is the slab's own answer to a field in r²SCAN. With a hole the bands' fillings are held, with few or no empty bands, so VASP's warnings of too few bands and of their order are expected. The energy is minimised until a step gains under 3 meV, or for at most 16 steps (twice, if those still gain over 30), in PBEsol from the ground state's orbitals, and then in each other functional from the last one's. That aims at the state which grows out of the ground state, though where the hole pulls an empty level down, electrons can drift into it. Charges are Bader's, from critic2, and count the hole's own. They're only a rough guide to a shift, since a hole makes its atom's basin swell, and the border between two atoms of one element moves easily. So a species' gain of Bader electrons overstates what the hole draws from the slab, most of all where its atom is bonded to the surface. A bond here is a distance within about 0.4 Å of the sum of two covalent radii.", "scale": "The calculation gives only differences, so each functional is made to match one measured line of each element, which no shift depends on: Ta 4f7/2 at 21.6 eV from the Fermi level in tantalum (as given by the X-Ray Data Booklet), with HSE06 made to match r²SCAN on TaCl5 gas instead; Cl 2p3/2 at 207.39 eV in HCl gas (as given by Beach, 1985); Zn 2p3/2 at 1021.8 eV from the Fermi level in zinc (as given by the X-Ray Data Booklet), with HSE06 made to match r²SCAN on ZnMe2 gas instead; O 1s at 539.9 eV in H2O gas (as given by Ozaki et al., 2016). ", "known_errors": "Our lab check was on OH, water and small molecules on oxides, half of them on TiO₂. r²SCAN missed 14 measured shifts between two lines of one element in one sample by 0.30 eV on average, or 11% of their mean size (HSE06 by 0.31 eV and PBEsol by 0.29 eV), and by 1.1 at most, and had the right sign in 14 of the 14 of 0.2 eV or more. It missed 4 distances between lines of unlike elements by 0.34 eV on average, or 0.16% (HSE06 by 0.26 eV and PBEsol by 0.53 eV), and by 0.5 at most. That met our own marks. It had no case like this one, with such a species on this sort of substrate, so these values' errors may be larger. A transition metal's own line in a compound is less sure: r²SCAN missed 6 measured shifts of Ti, Cr, Fe and Co between gases by 0.45 eV on average, or 18% (HSE06 by 0.30 eV). The scale of Ta and Zn is set in a metallic crystal, and carries over to other materials less well. On such scales r²SCAN's binding energies of gases were off from measurements by -0.1 to +0.1 eV for Sn, -1.2 to -0.3 eV for Ti, -1.1 to -0.3 eV for Cr, +0.3 to +0.4 eV for Fe and +0.2 to +0.9 eV for Co (at most 0.3%), and no other element was tested. A distance between such a line and another element's has that error too, and shifts between like compounds should be surer. On the molecules by which we chose the PAW files, r²SCAN's shifts differed on average from those of all-electron PySCF, whose whole core relaxes, by 0.19 eV for Ta (6%; 3 molecules; 0.07 eV in the final-state part alone), 0.09 eV for Cl (3%; 7 molecules; 0.03 eV in the final-state part alone), 0.14 eV for Zn (6%; 3 molecules; 0.29 eV in the final-state part alone) and 0.03 eV for O (2%; 8 molecules; 0.05 eV in the final-state part alone). In tests on a few insulators and semiconductors, a line moved by 0.03 eV on average and 0.16 at most with the holes twice as far apart, at the same coverage (21 holes, in PBEsol); by 0.03 eV on average and 0.10 at most with a thicker slab (9 holes, in PBEsol); by 0.01 eV on average and 0.08 at most with a finer k-mesh (15 holes, in PBEsol); by 0.03 eV on average and 0.13 at most with a cutoff of 600 eV and exact projectors (9 holes, in r²SCAN). Between our thin slabs of one compound, the distance of the substrate's own lines from each other varies by up to about 0.4 eV (0.7 in SrTiO₃). No shift of a surface species from a free molecule was checked against measurements, and such a one also has the error of the face's vacuum level. The lines are for this coverage, and include the field of the species in the other cells. In three PBEsol tests outside metals, a quarter of the coverage moved a line by 0.14 to 0.37 eV, or 14 to 27% of the species' change to the vacuum level. A line also depends on its structure: bonds 0.02 Å shorter moved one molecule's Hf 4f by 0.22 eV.", "not_calculated": "The lines of 2 further sorts of atom in or beside the species.", "substrate": {"about": "Its own lines are of a hole on one atom near the clean slab's middle, which is only 5 Å under its outermost atoms, moved by their initial-state shifts to the mean of that element's atoms there.", "doubt": "This polar slab has a field of its own, which tilted the inner levels by about 0.14 eV a bilayer in a PBEsol test of one ending. That lowers the top's lines against the substrate's own by roughly 0.2 eV, which isn't taken out, and can be most of a shift.", "binding_energy_eV": {"Zn 2p3/2": {"r²SCAN": 1024.07, "HSE06": 1024.06, "PBEsol": 1024.09}, "O 1s": {"r²SCAN": 533.28, "HSE06": 533.11, "PBEsol": 533.52}}, "standard_deviation_of_those_atoms'_levels_in_r²SCAN_eV": {"Zn": 0.13, "O": 0.07}, "electronic_permittivity_in_the_slab's_middle_in_r²SCAN": 4.5, "change_of_the_vacuum_level_from_the_clean_face's_in_r²SCAN_eV": 2.78}, "lines": [{"line": "Ta 4f7/2", "atom": "Ta1", "which_is": "Ta in Cl4Ta, bonded to 4 Cl, and to 2 O of the surface", "atoms_like_it_with_itself": 1, "bond_lengths_ang": {"Cl": [2.31, 2.33, 2.42, 2.68], "surface O": [1.81, 2.04]}, "height_over_the_clean_face's_outermost_heavy_atom_ang": 1.9, "doubt": "Its energy was slow to settle, probably as electrons drifted into a level that the hole pulls down. So every functional's value may include some or all of that transfer, and a measured line may be split, or lie higher. ", "binding_energy_eV": {"r²SCAN": 29.58, "HSE06": 29.6, "PBEsol": 29.01}, "shifts": [{"from": "free TaCl5's Ta bonded to 5 Cl", "eV": {"r²SCAN": -4.27, "HSE06": -4.24, "PBEsol": -4.24}, "initial-state_part_in_r²SCAN_eV": -3.21, "final-state_part_in_r²SCAN_eV": -1.06}], "in_r²SCAN": {"bader_charge_without_and_with_the_hole_e": [2.67, 2.44], "species'_gain_of_bader_electrons_with_the_hole": 0.53, "correction_for_the_hole's_images_already_included_eV": 3.39}}, {"line": "Cl 2p3/2", "atom": "Cl2", "which_is": "Cl, bonded to 2 Zn of the surface", "atoms_like_it_with_itself": 1, "bond_lengths_ang": {"surface Zn": [2.39, 2.61]}, "height_over_the_clean_face's_outermost_heavy_atom_ang": 0.6, "binding_energy_eV": {"r²SCAN": 201.47, "HSE06": 201.41, "PBEsol": 201.55}, "shifts": [{"from": "free TaCl5's Cl bonded to Ta (the mean of 5 such atoms, at 205.97 eV in r²SCAN, which lie from 205.54 to 206.26)", "eV": {"r²SCAN": -4.5, "HSE06": -4.6, "PBEsol": -4.41}, "initial-state_part_in_r²SCAN_eV": -3.28, "final-state_part_in_r²SCAN_eV": -1.22}], "in_r²SCAN": {"bader_charge_without_and_with_the_hole_e": [-0.66, 0.02], "species'_gain_of_bader_electrons_with_the_hole": 0.23, "correction_for_the_hole's_images_already_included_eV": 3.11}}, {"line": "Cl 2p3/2", "atom": "Cl3", "which_is": "Cl in Cl4Ta, bonded to Ta, and to Zn of the surface", "atoms_like_it_with_itself": 1, "bond_lengths_ang": {"Ta": [2.68], "surface Zn": [2.32]}, "height_over_the_clean_face's_outermost_heavy_atom_ang": 1.0, "binding_energy_eV": {"r²SCAN": 201.8, "HSE06": 201.77, "PBEsol": 201.83}, "shifts": [{"from": "free TaCl5's Cl bonded to Ta (the mean of 5 such atoms, at 205.97 eV in r²SCAN, which lie from 205.54 to 206.26)", "eV": {"r²SCAN": -4.17, "HSE06": -4.23, "PBEsol": -4.14}, "initial-state_part_in_r²SCAN_eV": -3.05, "final-state_part_in_r²SCAN_eV": -1.12}], "in_r²SCAN": {"bader_charge_without_and_with_the_hole_e": [-0.66, 0.02], "species'_gain_of_bader_electrons_with_the_hole": 0.19, "correction_for_the_hole's_images_already_included_eV": 3.24}}, {"line": "Cl 2p3/2", "atom": "Cl4", "which_is": "Cl in Cl4Ta, bonded to Ta", "atoms_like_it_with_itself": 1, "bond_lengths_ang": {"Ta": [2.42]}, "height_over_the_clean_face's_outermost_heavy_atom_ang": 3.3, "binding_energy_eV": {"r²SCAN": 201.2, "HSE06": 201.21, "PBEsol": 201.29}, "shifts": [{"from": "free TaCl5's Cl bonded to Ta (the mean of 5 such atoms, at 205.97 eV in r²SCAN, which lie from 205.54 to 206.26)", "eV": {"r²SCAN": -4.77, "HSE06": -4.79, "PBEsol": -4.68}, "initial-state_part_in_r²SCAN_eV": -3.92, "final-state_part_in_r²SCAN_eV": -0.85}], "in_r²SCAN": {"bader_charge_without_and_with_the_hole_e": [-0.64, 0.07], "species'_gain_of_bader_electrons_with_the_hole": 0.27, "correction_for_the_hole's_images_already_included_eV": 3.55}}, {"line": "Cl 2p3/2", "atom": "Cl5", "which_is": "Cl in Cl4Ta, bonded to Ta", "atoms_like_it_with_itself": 2, "bond_lengths_ang": {"Ta": [2.33]}, "height_over_the_clean_face's_outermost_heavy_atom_ang": 3.5, "binding_energy_eV": {"r²SCAN": 201.89, "HSE06": 201.9, "PBEsol": 201.94}, "shifts": [{"from": "free TaCl5's Cl bonded to Ta (the mean of 5 such atoms, at 205.97 eV in r²SCAN, which lie from 205.54 to 206.26)", "eV": {"r²SCAN": -4.08, "HSE06": -4.1, "PBEsol": -4.03}, "initial-state_part_in_r²SCAN_eV": -3.19, "final-state_part_in_r²SCAN_eV": -0.89}], "in_r²SCAN": {"bader_charge_without_and_with_the_hole_e": [-0.57, 0.09], "species'_gain_of_bader_electrons_with_the_hole": 0.26, "range_of_the_like_atoms'_initial-state_shifts_from_this_one_eV": [0.0, 0.34], "correction_for_the_hole's_images_already_included_eV": 3.55}}, {"line": "Zn 2p3/2", "atom": "Zn6", "which_is": "surface Zn bonded to 3 O, and to Cl of the species", "atoms_like_it_with_itself": 2, "bond_lengths_ang": {"O": [1.95, 1.96, 1.98], "species Cl": [2.32]}, "height_over_the_clean_face's_outermost_heavy_atom_ang": -1.3, "binding_energy_eV": {"r²SCAN": 1024.34, "HSE06": 1024.37, "PBEsol": 1024.31}, "shifts": [{"from": "the substrate's own line", "eV": {"r²SCAN": 0.27, "HSE06": 0.31, "PBEsol": 0.22}, "initial-state_part_in_r²SCAN_eV": 0.25, "final-state_part_in_r²SCAN_eV": 0.02}], "in_r²SCAN": {"bader_charge_without_and_with_the_hole_e": [1.25, 1.83], "correction_for_the_hole's_images_already_included_eV": 3.04}}, {"line": "O 1s", "atom": "O7", "which_is": "surface O bonded to Zn, and to Ta of the species", "atoms_like_it_with_itself": 1, "bond_lengths_ang": {"Zn": [1.96], "species Ta": [1.81]}, "hydrogen_bonds": ["accepted from O, 1.80 Å from the H"], "height_over_the_clean_face's_outermost_heavy_atom_ang": 0.6, "binding_energy_eV": {"r²SCAN": 533.69, "HSE06": 533.62, "PBEsol": 533.83}, "shifts": [{"from": "the substrate's own line", "eV": {"r²SCAN": 0.41, "HSE06": 0.5, "PBEsol": 0.3}, "initial-state_part_in_r²SCAN_eV": 0.29, "final-state_part_in_r²SCAN_eV": 0.12}], "in_r²SCAN": {"bader_charge_without_and_with_the_hole_e": [-1.11, -0.71], "correction_for_the_hole's_images_already_included_eV": 3.33}}, {"line": "O 1s", "atom": "O8", "which_is": "surface O bonded to 2 H and Zn", "atoms_like_it_with_itself": 1, "bond_lengths_ang": {"H": [0.97, 0.99], "Zn": [2.08]}, "hydrogen_bonds": ["donated to O, 1.80 Å from the H"], "height_over_the_clean_face's_outermost_heavy_atom_ang": 0.6, "binding_energy_eV": {"r²SCAN": 536.88, "HSE06": 536.86, "PBEsol": 536.76}, "shifts": [{"from": "the substrate's own line", "eV": {"r²SCAN": 3.6, "HSE06": 3.74, "PBEsol": 3.24}, "initial-state_part_in_r²SCAN_eV": 1.62, "final-state_part_in_r²SCAN_eV": 1.98}], "in_r²SCAN": {"bader_charge_without_and_with_the_hole_e": [-1.28, -0.87], "correction_for_the_hole's_images_already_included_eV": 3.2}}, {"line": "Zn 2p3/2", "atom": "Zn9", "which_is": "surface Zn bonded to 4 O, and to Cl of the species", "atoms_like_it_with_itself": 1, "bond_lengths_ang": {"O": [1.99, 1.99, 2.03, 2.17], "species Cl": [2.61]}, "height_over_the_clean_face's_outermost_heavy_atom_ang": -1.2, "binding_energy_eV": {"r²SCAN": 1024.36, "HSE06": 1024.38, "PBEsol": 1024.3}, "shifts": [{"from": "the substrate's own line", "eV": {"r²SCAN": 0.29, "HSE06": 0.32, "PBEsol": 0.21}, "initial-state_part_in_r²SCAN_eV": 0.02, "final-state_part_in_r²SCAN_eV": 0.27}], "in_r²SCAN": {"bader_charge_without_and_with_the_hole_e": [1.3, 1.87], "correction_for_the_hole's_images_already_included_eV": 3.01}}], "agreement_of_the_functionals": {"shifts_whose_sign_they_agree_on": 9, "shifts_whose_sign_they_disagree_on": 0, "their_mean_span": "0.16 eV, or 5% of the shifts' mean size"}, "clean_face's_top_atoms'_binding_energies_in_r²SCAN_eV": ["O bonded to H and 3 Zn, 0.0 Å deep: 534.63", "Zn bonded to 5 O, 1.1 Å deep: 1024.53", "Zn bonded to 4 O, 1.4 Å deep: 1024.38", "O bonded to 4 Zn, 1.7 Å deep: 533.29", "O bonded to 4 Zn, 2.1 Å deep: 533.06"], "structure": {"about": "In Å, with z along the outward normal. The atoms with lines are numbered, and the rest of the species and the slab's nearest atoms follow.", "cell_ang": [[11.174, 0.0, 0.0], [-5.587, 9.677, 0.0], [0.0, 0.0, 25.0]], "atoms": ["Ta1 0.00 0.00 0.00", "Cl2 -3.16 -4.65 -1.38", "Cl3 -2.51 -0.30 -0.90", "Cl4 -0.58 -1.88 1.41", "Cl5 -0.95 1.47 1.54", "Zn6 -2.45 -0.15 -3.21", "O7 0.12 1.18 -1.36", "O8 -1.95 3.01 -1.32", "Zn9 -2.34 -6.41 -3.11", "Cl 2.20 0.16 0.70", "H -2.61 2.67 -0.70", "H -1.18 2.42 -1.19", "O -4.32 -0.10 -3.75", "O -1.44 1.39 -3.89", "Zn 0.43 1.50 -3.27", "O -1.46 -1.77 -3.81", "O -1.62 -8.07 -3.94", "O -1.45 -4.85 -3.98", "O -4.28 -6.48 -3.70", "O 0.37 -1.55 -1.27", "Zn -2.37 3.01 -3.35", "O -0.51 -6.50 -1.95", "H 0.20 -2.36 -0.77", "Zn -2.48 -3.35 -3.27", "Zn -5.20 -4.78 -3.09", "H -0.64 -6.38 -1.01", "Zn 0.33 -5.15 -3.26", "H -0.93 -9.80 -1.00", "O 1.37 -0.15 -3.79", "O -1.44 4.60 -3.92", "Zn -4.29 -0.13 -5.70", "Zn 0.18 -8.21 -3.04", "O -4.31 -3.17 -3.87", "Zn -1.50 -1.75 -5.81"]}, "run_times": ["the ground state of a slab in VASP, in PBEsol and then r²SCAN and then HSE06, with its answer to a field (120 atoms): 2,043 s on 16 vCPUs (AMD EPYC).", "a core hole of a slab in VASP, in PBEsol and then r²SCAN and then HSE06, 9 runs (120 atoms): 1,151 to 2,905 s each on 16 vCPUs (AMD EPYC, Intel Xeon)."]}